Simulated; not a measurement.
{"material": "amorphous SiO₂/largely crystalline HfO₂ with an oxide layer of 50% Ag and 50% Sn", "family": "dipole layers between amorphous silica and largely crystalline hafnia", "design": {"dopant": "Ag", "codopant": "Sn", "share": 50}, "added_cations_1e14_per_cm2": {"Ag": 3.63, "Sn": 3.63}, "method": "Learned potentials made this structure. NEP89 quenched the two films, and PET-MAD relaxed them, and then, with every mass set to 25 u, melted the middle of the stack at 5000 K, held it at 3200 K for 4.5 ps, cooled it to 1400 K in 9 ps and then to 100 K, and relaxed it. r²SCAN at 500 eV (PAW, Γ point, dipole correction) then relaxed it for up to 12 steps, towards 0.12 eV/Å. Atoms tagged 0 stayed where the potentials put them, and those tagged 2 moved as one body. The undoped stacks' and crystalline oxides' values were calculated beforehand in the DFT code, with the same PAW files. A threshold shift is the vacuum step of a blank, which is the same stack with a layer of HfO₂, less this stack's.", "check_against_measurements": "This method missed its check: for six elements, differences between mean shifts were 0.32 V off, where 0.25 was allowed and predicting no change gives 0.44. That supports a large change's direction, and not its size. The other quantities are unchecked. No measured shift was compared for Ag. No measured shift was compared for Sn.", "limits": "There is no silicon channel, gate metal or fixed charge, and the layer was put at the interface by hand. The potentials have no explicit long-range electrostatics. PET-MAD's energies favour large dipoles more than r²SCAN's do, so it probably exaggerates differences between layers. The slab's free faces can set its gap. The melt's height is fixed by an assumed volume for each oxide, which the added thickness mostly repeats.", "note": "This is one small glass. Its step scatters from glass to glass by 0.6 to 1.2 V, depending on the layer, so only the mean of many is a prediction. A state's shares are as the DFT code divides it among the atoms, and another division would give other shares.", "zero_of_the_shifts": "The blank only adds HfO₂ to HfO₂, which should shift nothing, yet its vacuum step lies 0.26 ± 0.05 V from that of the stack with no layer, for an unknown cause. So the zero of these shifts is unsure by about that much, and those from the blank were mostly more negative than the measured ones.", "threshold_shift_of_all_cells_V": {"mean": -0.548, "standard_error": 0.089, "cells": 108, "mean_from_the_stack_with_no_layer": -0.274}, "left_out_of_the_mean_because": "the gap was under 0.2 eV", "r2SCAN": {"vacuum_step_hafnia_less_silica_eV": -1.395, "slab_gap_eV": 0.035, "highest_filled_state_shares": {"Si": 0.02, "O": 0.39, "Hf": 0.0, "Ag": 0.59, "Sn": 0.0}, "lowest_empty_state_shares": {"Si": 0.0, "O": 0.56, "Hf": 0.03, "Ag": 0.38, "Sn": 0.02}, "threshold_shift_V": -0.01, "largest_force_left_eV_per_angstrom": 0.899, "dopants": {"Ag": {"effective_coordination_number": 2.49, "oxygen_bond_angstrom": 2.092, "share_of_its_oxygens_on_Si": 0.62, "share_of_its_oxygens_on_Hf": 0.62}, "Sn": {"effective_coordination_number": 4.06, "oxygen_bond_angstrom": 2.003, "share_of_its_oxygens_on_Si": 0.33, "share_of_its_oxygens_on_Hf": 0.6}}, "Si_O_Si_bridges": 41, "oxygens_on_one_Si": 14, "O_O_bonds": 0}, "structure_from_the_learned_potentials": {"cell_angstrom": [10.5, 10.5, 29.0], "elements": "Si O Si O O Si Si O Si O O O O Si O Si O O O O Si O Si O O Si Si Si O O O O Si O O Si O O O Si O O O Si O Si O O O O O O O Si Si O O O O O O O Si Si Si O Si O O Si O O O Hf O O O Hf Hf O Hf O O O O O O O O O O Hf O O O Hf O O O Hf O O O O O Hf O O O Hf O Hf O Hf Hf O Hf O O O O O Hf Hf O Hf Hf O O O Hf O Hf Hf O O Hf O O O Hf O Hf Hf O O Ag O O O O O O Sn Sn Ag O Sn Ag Sn O Ag", "tags": "000011000110111111111010000111101010110101001101010011001110000000001100122111212212122122211111112122112221221221221211122211112212211221222111111111111111111111", "positions_angstrom": [[4.75, 7.036, 8.723], [2.42, 5.132, 5.977], [0.911, 1.338, 6.242], [9.968, 1.146, 5.473], [8.375, 8.422, 11.762], [7.446, 5.735, 9.394], [4.015, 5.354, 6.354], [6.361, 6.863, 8.933], [9.177, 10.267, 5.906], [10.128, 8.28, 9.739], [8.324, 2.666, 14.62], [8.077, 5.046, 8.075], [0.438, 4.067, 12.64], [8.193, 9.476, 12.979], [6.578, 4.648, 10.252], [9.457, 7.519, 10.989], [2.605, 4.894, 10.509], [0.124, 7.171, 12.075], [4.532, 1.031, 9.516], [2.227, 8.316, 9.69], [1.41, 4.741, 9.406], [4.184, 5.686, 7.963], [1.272, 7.468, 13.202], [8.884, 2.545, 8.187], [4.571, 6.675, 5.566], [6.017, 2.934, 6.329], [1.333, 4.062, 6.57], [6.793, 2.853, 14.109], [1.498, 9.004, 13.743], [7.013, 6.018, 12.428], [6.834, 8.936, 13.793], [9.097, 10.41, 7.546], [0.05, 3.081, 11.404], [2.568, 8.235, 5.585], [5.845, 1.552, 14.155], [8.727, 3.839, 7.214], [9.605, 7.453, 19.481], [7.057, 1.276, 9.85], [7.56, 3.459, 6.125], [1.288, 3.561, 13.932], [10.188, 4.301, 6.577], [4.631, 5.084, 12.112], [1.618, 2.688, 5.736], [0.97, 7.788, 8.938], [0.936, 6.168, 8.91], [8.31, 1.247, 10.878], [4.386, 8.223, 7.662], [7.955, 0.379, 12.199], [6.209, 0.022, 7.581], [9.546, 0.67, 9.951], [0.701, 8.116, 7.403], [10.209, 9.089, 5.385], [0.163, 3.98, 10.058], [3.472, 6.0, 11.346], [6.171, 10.5, 5.951], [0.667, 1.459, 7.841], [8.656, 6.281, 10.31], [2.626, 6.76, 12.517], [4.26, 6.951, 10.285], [5.818, 1.536, 5.49], [7.659, 10.104, 5.375], [1.819, 3.884, 8.092], [4.148, 8.184, 6.04], [5.887, 1.155, 8.691], [1.2, 8.951, 6.099], [4.926, 4.071, 5.937], [9.696, 1.158, 8.431], [5.078, 9.391, 5.45], [8.989, 2.615, 11.442], [6.254, 4.745, 11.833], [1.77, 10.483, 6.111], [5.759, 2.565, 7.9], [6.712, 0.67, 19.948], [4.348, 2.423, 23.2], [0.348, 9.426, 21.612], [7.349, 0.444, 16.222], [9.534, 4.342, 19.58], [0.145, 9.254, 15.607], [7.014, 7.673, 22.097], [9.067, 4.256, 16.74], [4.35, 5.921, 23.199], [3.205, 0.673, 23.622], [1.558, 7.623, 20.004], [5.647, 7.671, 23.57], [6.711, 4.172, 20.032], [0.35, 5.925, 21.612], [5.598, 9.425, 21.614], [9.051, 2.114, 18.417], [0.395, 4.172, 23.567], [8.124, 2.423, 21.808], [8.126, 5.923, 21.807], [10.092, 5.906, 15.968], [6.869, 7.707, 20.044], [4.959, 6.76, 14.635], [6.53, 2.496, 18.006], [5.552, 5.993, 19.507], [1.596, 4.175, 19.912], [4.23, 0.464, 19.453], [8.454, 4.173, 23.62], [2.637, 4.117, 17.922], [5.595, 2.424, 21.613], [3.206, 7.674, 23.621], [9.5, 7.88, 16.696], [6.564, 9.242, 17.998], [0.345, 2.422, 21.609], [9.6, 2.422, 23.196], [3.204, 4.174, 23.625], [0.58, 4.275, 15.214], [5.646, 4.172, 23.569], [9.602, 9.422, 23.2], [1.079, 0.675, 19.87], [9.599, 5.922, 23.197], [0.398, 0.674, 23.569], [9.952, 2.482, 15.811], [1.763, 4.173, 22.096], [2.876, 9.424, 21.81], [5.102, 2.368, 19.389], [5.598, 5.922, 21.612], [9.075, 9.754, 18.732], [4.269, 4.448, 19.222], [7.135, 5.979, 18.101], [8.456, 0.675, 23.624], [4.35, 9.423, 23.198], [7.013, 0.673, 22.098], [4.4, 7.574, 19.231], [0.479, 9.248, 19.286], [7.939, 3.997, 18.358], [6.058, 4.109, 14.909], [2.873, 2.424, 21.811], [2.877, 5.922, 21.81], [7.693, 0.624, 18.099], [5.646, 0.675, 23.571], [1.762, 0.672, 22.095], [5.303, 9.315, 19.56], [0.926, 5.702, 17.657], [8.125, 9.423, 21.816], [1.765, 7.673, 22.096], [0.806, 6.892, 14.663], [8.456, 7.67, 23.623], [0.397, 7.674, 23.568], [7.012, 4.173, 22.096], [1.007, 2.815, 17.598], [8.092, 7.892, 18.281], [0.244, 2.534, 19.409], [1.16, 1.918, 11.353], [3.432, 4.97, 16.409], [1.328, 0.219, 12.542], [6.618, 3.351, 12.534], [1.271, 9.294, 17.448], [8.421, 6.259, 14.96], [2.866, 3.858, 13.763], [0.862, 2.052, 14.35], [3.633, 2.387, 17.962], [4.266, 4.908, 14.672], [6.836, 6.917, 14.14], [3.242, 10.007, 9.669], [10.138, 0.538, 16.186], [5.646, 10.422, 15.296], [3.238, 2.232, 10.785], [0.384, 5.928, 19.548], [9.37, 9.444, 14.046], [2.651, 0.464, 17.651]]}, "structure_after_r2SCAN": {"cell_angstrom": [10.5, 10.5, 29.0], "elements": "Si O Si O O Si Si O Si O O O O Si O Si O O O O Si O Si O O Si Si Si O O O O Si O O Si O O O Si O O O Si O Si O O O O O O O Si Si O O O O O O O Si Si Si O Si O O Si O O O Hf O O O Hf Hf O Hf O O O O O O O O O O Hf O O O Hf O O O Hf O O O O O Hf O O O Hf O Hf O Hf Hf O Hf O O O O O Hf Hf O Hf Hf O O O Hf O Hf Hf O O Hf O O O Hf O Hf Hf O O Ag O O O O O O Sn Sn Ag O Sn Ag Sn O Ag", "tags": "000011000110111111111010000111101010110101001101010011001110000000001100122111212212122122211111112122112221221221221211122211112212211221222111111111111111111111", "positions_angstrom": [[4.75, 7.036, 8.723], [2.42, 5.132, 5.977], [0.911, 1.338, 6.242], [9.968, 1.146, 5.473], [8.172, 8.49, 11.492], [7.409, 5.708, 9.378], [4.015, 5.354, 6.354], [6.361, 6.863, 8.933], [9.177, 10.267, 5.906], [10.09, 8.297, 9.658], [7.885, 2.309, 14.614], [8.077, 5.046, 8.075], [0.283, 4.19, 12.588], [7.903, 9.385, 12.799], [6.541, 4.688, 10.319], [9.326, 7.562, 10.853], [2.572, 4.871, 10.492], [-0.086, 7.147, 11.982], [4.507, 1.01, 9.471], [2.177, 8.32, 9.759], [1.386, 4.755, 9.389], [4.184, 5.686, 7.963], [1.061, 7.35, 13.087], [8.884, 2.545, 8.187], [4.571, 6.675, 5.566], [6.017, 2.934, 6.329], [1.333, 4.062, 6.57], [6.407, 2.661, 14.046], [1.233, 8.88, 13.672], [7.012, 5.996, 12.6], [6.355, 8.933, 13.331], [9.097, 10.41, 7.546], [-0.058, 3.17, 11.361], [2.568, 8.235, 5.585], [5.35, 1.473, 13.8], [8.727, 3.839, 7.214], [8.614, 6.887, 19.044], [7.024, 1.243, 9.874], [7.56, 3.459, 6.125], [1.064, 3.537, 13.875], [10.188, 4.301, 6.577], [4.573, 5.178, 12.143], [1.618, 2.688, 5.736], [0.97, 7.788, 8.938], [0.932, 6.178, 8.883], [8.29, 1.261, 10.878], [4.386, 8.223, 7.662], [7.989, 0.424, 12.245], [6.209, 0.022, 7.581], [9.543, 0.7, 9.968], [0.701, 8.116, 7.403], [10.209, 9.089, 5.385], [0.093, 4.008, 9.994], [3.405, 6.001, 11.325], [6.171, 10.5, 5.951], [0.667, 1.459, 7.841], [8.617, 6.24, 10.284], [2.45, 6.726, 12.454], [4.215, 6.96, 10.273], [5.818, 1.536, 5.49], [7.659, 10.104, 5.375], [1.819, 3.884, 8.092], [4.148, 8.184, 6.04], [5.887, 1.155, 8.691], [1.2, 8.951, 6.099], [4.926, 4.071, 5.937], [9.696, 1.158, 8.431], [5.078, 9.391, 5.45], [8.894, 2.675, 11.42], [6.172, 4.802, 11.887], [1.77, 10.483, 6.111], [5.759, 2.565, 7.9], [5.845, 0.229, 19.464], [3.46, 1.918, 22.738], [-0.541, 8.921, 21.15], [6.656, -0.152, 15.74], [8.65, 3.813, 19.137], [-0.083, 8.953, 15.352], [6.126, 7.167, 21.635], [8.594, 4.13, 16.461], [3.462, 5.416, 22.737], [2.316, 0.168, 23.16], [0.618, 7.121, 19.551], [4.758, 7.166, 23.107], [5.901, 3.629, 19.506], [-0.538, 5.42, 21.149], [4.71, 8.92, 21.151], [8.361, 1.667, 17.706], [-0.493, 3.667, 23.104], [7.236, 1.917, 21.346], [7.238, 5.418, 21.344], [9.691, 5.747, 15.847], [5.987, 7.214, 19.529], [4.59, 6.647, 14.633], [5.783, 2.024, 17.498], [4.687, 5.483, 19.021], [0.715, 3.686, 19.51], [3.434, -0.004, 18.768], [7.566, 3.668, 23.157], [1.948, 3.818, 17.711], [4.707, 1.919, 21.151], [2.318, 7.168, 23.159], [9.549, 7.669, 16.76], [5.732, 8.768, 17.521], [-0.544, 1.916, 21.147], [8.711, 1.916, 22.734], [2.315, 3.668, 23.162], [0.285, 4.125, 15.187], [4.757, 3.667, 23.107], [8.714, 8.917, 22.738], [0.173, 0.172, 19.387], [8.711, 5.416, 22.734], [-0.49, 0.169, 23.106], [9.607, 2.254, 15.604], [0.874, 3.668, 21.634], [1.988, 8.919, 21.347], [4.425, 1.933, 18.974], [4.71, 5.417, 21.15], [8.214, 9.289, 18.267], [3.393, 3.866, 19.14], [6.249, 5.478, 17.644], [7.568, 0.17, 23.162], [3.462, 8.918, 22.736], [6.124, 0.168, 21.636], [3.505, 7.064, 18.855], [-0.374, 8.718, 18.774], [7.142, 3.593, 17.759], [5.725, 3.785, 15.086], [1.985, 1.919, 21.349], [1.989, 5.417, 21.347], [6.907, 0.187, 17.595], [4.758, 0.169, 23.109], [0.874, 0.167, 21.632], [4.473, 8.753, 19.071], [0.395, 5.326, 17.428], [7.236, 8.918, 21.353], [0.876, 7.168, 21.633], [0.428, 6.745, 14.499], [7.567, 7.165, 23.161], [-0.491, 7.169, 23.105], [6.124, 3.668, 21.633], [0.412, 2.391, 17.309], [7.244, 7.397, 17.726], [-0.615, 2.051, 19.001], [1.075, 2.021, 11.404], [3.272, 4.942, 16.698], [1.07, 0.224, 12.556], [6.488, 3.409, 12.585], [0.993, 9.08, 17.235], [7.599, 6.612, 15.687], [2.65, 3.838, 13.888], [0.558, 2.002, 14.121], [2.988, 2.076, 17.421], [4.033, 4.77, 14.909], [6.424, 7.018, 14.129], [3.373, 9.871, 9.611], [10.026, 0.286, 15.804], [4.97, 10.215, 14.627], [2.633, 1.92, 9.982], [-0.568, 5.424, 19.165], [8.873, 8.947, 14.009], [1.913, 0.365, 17.356]]}, "run_times": ["melt and quench of 2 cells with the learned potential PET-MAD, 64 runs (162 atoms): 2,588 to 4,811 s each on 4 vCPUs (AMD EPYC, Intel Xeon).", "r²SCAN relaxation, 127 runs (162 atoms): 123 to 1,212 s each on 16 vCPUs (AMD EPYC, Intel Xeon).", "HSE06 single point, 3 runs (162 atoms): 427 to 565 s each on 16 vCPUs (AMD EPYC)."]}